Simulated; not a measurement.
{"formula": "Ba2TeSe2", "space_group": "I4/mmm", "property": "point defect", "of": {"defect": "Te vacancy"}, "method": {"name": "r²SCAN+rVV10 supercell at one k-point, searched from several starting structures in PBEsol, corrected for its size, and set against HSE06's band edges", "program": "VASP 6.6.1, with our DFT code for the band edges and the permittivity, and pydefect 0.10.1 for the correction", "known_error": "Seven anion vacancies' levels were 0.6 eV from measured ones on average; formation energies were 0.5 eV off for Schottky and Frenkel pairs, nearly all in halides, and a like calculation of neutral oxygen vacancies was 0.8 eV off."}, "notes": ["Charges from +2 to −2 were calculated, in a supercell of 50 atoms whose images lie 11.0 Å apart. There, at one mean-value k-point, away from Γ, VASP relaxed 15 defect structures with PBEsol, and then, with r²SCAN+rVV10, the best at each charge that the defect held. A relaxation stops, often at its first step in the second functional, once it is predicted to gain under 4 meV more in the first or 8 meV in the second, and that gain is counted. One that runs out of steps may have up to 50 meV left. The size correction (after Kumagai and Oba) uses a static permittivity of 12 to 27 by axis.", "Only the nearest neighbours are listed, so longer bonds may be left out.", "The remaining notes are on the crystal's structure and ground state.", "The gap in r²SCAN+rVV10 is typically 20 to 30% too narrow, by our tests."], "caution": "Some of these results are doubtful; see the notes after them.", "values": {"host_band_gap_eV": 1.97, "stable_charges": [0], "transition_levels": [], "formation_energy_with_fermi_level_at_valence_band_top_eV": {"+2": 0.96, "+1": 1.31, "0": 0.84}, "formation_energy_with_fermi_level_in_mid_gap_eV": 0.84, "growth_for_these_energies": {"favours_the_defect": "most", "chemical_potentials_from_elements_at_0_K_eV": {"Te": 0.0}, "in_equilibrium_with": ["the phases into which the crystal would decompose, in its place", "elemental Te"]}}, "structure": {"cell": {"a": 4.527, "c": 16.624}, "sites": [["Ba", "4e", 0, 0, 0.3676], ["Te", "2a", 0, 0, 0], ["Se", "4e", 0, 0, 0.1709]], "relaxed_in": "r²SCAN+rVV10", "starting_structure": "a calculated one from the Alexandria database"}, "ground_state": {"method": "r²SCAN+rVV10", "program": "our DFT code", "energy_above_hull_meV_per_atom": 30, "magnetic_order": "none"}, "notes_on_the_results": {"notes": ["Aligned by the mean electrostatic potential, HSE06's valence-band top lies 0.29 eV below r²SCAN+rVV10's, and its conduction-band bottom 0.19 eV above r²SCAN+rVV10's, whose gap is 1.49 eV with the supercell's settings. These values leave out spin–orbit coupling, which narrows the ground state's gap by 0.09 eV. Unless it is said below, a deep level stays put while those edges move, so its depth changes by that edge's shift.", "The defect is neutral at every Fermi level, with no level in the gap. No positive state was found to be stable in the gap (though the crossing (+2/0) lies only 0.06 eV inside the valence band).", "At a charge of 0, its 2 nearest Se (at first 2.84 Å away) move about 0.25 Å inwards.", "At a charge of +2 it or the atoms near it can rearrange, but the best such structure that was found misses being stable by 0.11 eV where it comes nearest: one Se atom nearby moves 1.6 Å towards the site, and then has 1 Se at 2.41 Å, while one other Se atom moves 1.6 Å towards the site.", "These energies put the crystal 30 meV per atom above its competing phases of other formulas, so it is taken as level with them, which narrows the chemical potentials' range or fixes them."]}, "run_times": {"this_property": ["Our DFT code, r²SCAN single point, 2 runs (5 atoms): 6 s (75 k-points) and 6 s (243 k-points) on 4 vCPUs (AMD EPYC).", "Our DFT code, r²SCAN single point with band energies, 3 runs (5 atoms, 75 k-points): from 7 s (bands at 16 k-points) to 11 s (bands at 56 k-points) on 4 vCPUs (AMD EPYC), summing to 25 s.", "Our DFT code, HSE06 single point with band energies (5 atoms, 75 k-points, bands at 5 k-points): 60 s on 16 vCPUs (Intel Xeon).", "Our DFT code, r²SCAN single point with band energies (5 atoms, 147 k-points, bands at 4 k-points): 6 s on 4 vCPUs (Intel Xeon).", "Our DFT code, r²SCAN DFPT Γ-point phonons, permittivity and Born charges with their ground state (5 atoms, 100 k-points, 600-point k-mesh for the density and further k-points of its own for the field's response): 98 s on 4 vCPUs (Intel Xeon).", "pydefect, finite-size charge corrections, 13 runs: 2 to 4 s each on 4 vCPUs (AMD EPYC), summing to 36 s.", "Its runs, timed or not, include those on the perfect crystal, and any on an element, but not those behind its hull of competing phases."]}}